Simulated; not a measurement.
{"formula": "Ti2Pt2SnSi", "space_group": "Pm", "property": "point defect", "of": {"defect": "P on Si's site", "site": ["Si", "1b", 0.1203, 0.5, 0.8757]}, "method": {"name": "HSE06 supercell at one k-point, with the atoms held where r²SCAN left them after a search in PBEsol, and corrected for its size", "program": "VASP 6.6.1, with our DFT code for the band gap and the permittivities, and pydefect 0.10.1 for the correction"}, "notes": ["Only the nearest neighbours are listed, so longer bonds may be left out.", "The remaining notes are on the crystal's structure and ground state.", "In an intermetallic compound, boride, carbide or silicide of a transition metal, the gap in r²SCAN can be too wide as well as too narrow.", "With spin–orbit coupling a gap in r²SCAN is usually too narrow, so it needn't be nearer the real one than the gap without."], "caution": "Some of these results are doubtful; see the notes after them.", "values": {"host_band_gap_eV": 1.43, "stable_charges": [1, 0], "further_charges_may_be_stable": true, "transition_levels": [{"charges": "+1/0", "above_valence_band_eV": 1.15, "below_conduction_band_eV": 0.29}]}, "structure": {"cell": {"a": 10.441, "b": 4.257, "c": 10.469, "beta": 109.44}, "sites": [["Ti", "1a", 0, 0, 0], ["Ti", "1a", 0.2426, 0, 0.7536], ["Ti", "1a", 0.4903, 0, 0.4848], ["Ti", "1a", 0.751, 0, 0.2467], ["Ti", "1b", 0.1201, 0.5, 0.3632], ["Ti", "1b", 0.3687, 0.5, 0.1199], ["Ti", "1b", 0.627, 0.5, 0.8765], ["Ti", "1b", 0.8658, 0.5, 0.6202], ["Pt", "1a", 0.239, 0, 0.9987], ["Pt", "1a", 0.4962, 0, 0.7466], ["Pt", "1a", 0.7326, 0, 0.4838], ["Pt", "1a", 0.9999, 0, 0.2391], ["Pt", "1b", 0.1178, 0.5, 0.6361], ["Pt", "1b", 0.3673, 0.5, 0.357], ["Pt", "1b", 0.635, 0.5, 0.1321], ["Pt", "1b", 0.882, 0.5, 0.8826], ["Sn", "1a", 0.4977, 0, -0.0001], ["Sn", "1a", 0.7478, 0, 0.7452], ["Sn", "1a", 0.9951, 0, 0.4955], ["Sn", "1b", 0.3669, 0.5, 0.6165], ["Si", "1a", 0.2455, 0, 0.243], ["Si", "1b", 0.1203, 0.5, 0.8757], ["Si", "1b", 0.619, 0.5, 0.3671], ["Si", "1b", 0.875, 0.5, 0.1223]], "relaxed_in": "r²SCAN", "starting_structure": "a calculated one from the Open Quantum Materials Database"}, "ground_state": {"method": "r²SCAN", "program": "our DFT code", "energy_above_hull_meV_per_atom": 27, "magnetic_order": "none"}, "notes_on_the_results": {"notes": ["Charges from +1 to −1 were calculated, in a supercell of 72 atoms whose images lie 10.4 Å apart. There, at one mean-value k-point, away from Γ, VASP relaxed twelve defect structures with PBEsol, and then, with r²SCAN, the best at each charge that the defect held. A relaxation stops, often at its first step in the second functional, once it is predicted to gain under 4 meV more in the first or 8 meV in the second, and that gain is counted. One that runs out of steps may have up to 50 meV left. The size correction (after Kumagai and Oba) uses a static permittivity of 23. Of three sites it is on the one that is lowest at a charge of +1, by 0.01 and 0.04 eV in PBEsol. Its other charges were started only there, and on another site its levels may differ. Of the four sites that Si has, only three were calculated.", "VASP then ran HSE06 on two of the defect's structures and on the perfect cell, with the atoms held. Those are the states that were stable in r²SCAN or might become so, and the hybrid hasn't tested any other charge. The valence-band top is the perfect cell's highest level, moved by r²SCAN's step from its k-point to the true top, and the gap of 1.4 eV is HSE06's by our DFT code. These values leave out spin–orbit coupling, which narrows the ground state's gap by 0.12 eV.", "As the Fermi level rises through the gap, the defect's charge goes from +1 to 0. (+1/0) lies 1.15 eV above the valence-band top and 0.29 eV below the conduction-band bottom. No negative state was found to be stable in the gap.", "Counting from the valence-band top, the study from r²SCAN's energies, in the same gap, has (+1/0) shallow, about 0.018 eV from the conduction-band bottom by a hydrogen-like model.", "At a charge of +1, it has 4 Pt at 2.48 to 2.57 Å and 5 Ti at 2.99 Å, where Si had 4 Pt at 2.50 to 2.58 Å and 5 Ti at 2.98 Å. At a charge of 0, with one unpaired electron and 77% of the atoms' spin on one Ti, it has 4 Pt at 2.48 to 2.57 Å and 5 Ti at 2.99 Å, where Si had 4 Pt at 2.50 to 2.58 Å and 5 Ti at 2.98 Å.", "At a charge of 0, HSE06 leaves a force of 0.8 eV/Å, net of any in the perfect cell, on an atom, so that state might gain up to some tenths of an eV by relaxing.", "At a charge of −1 the extra electrons spread widely from each of the search's usual starting structures that settled in PBEsol, whose conduction band lies too low. So four distorted starting structures were relaxed again at a k-point where that band lies 0.25 eV higher. None gave a settled structure with those electrons localised in the gap. A DX centre isn't ruled out.", "The remaining notes are on the crystal's structure and ground state.", "The ground state's band edges weren't searched for again with spin–orbit coupling, so its gap with that may be too wide."], "on_the_method": {"known_error": "Twenty donors' levels were 0.13 eV from measured ones on average, but the eight deeper than 0.1 eV were 0.3 off and the worst 1.2."}}, "run_times": {"this_property": ["Our DFT code, r²SCAN single point (24 atoms, 24 k-points): 27 s on 4 vCPUs (AMD EPYC).", "Our DFT code, HSE06 single point with band energies (24 atoms, 48 k-points, bands at 1 k-point): 5.6 min on 32 vCPUs (Intel Xeon).", "Our DFT code, r²SCAN single point with band energies (24 atoms, 48 k-points, bands at 4 k-points): 14 s on 16 vCPUs (AMD EPYC).", "Our DFT code, r²SCAN DFPT Γ-point phonons, permittivity and Born charges with their ground state (24 atoms, 60 k-points, further k-points of its own for the field's response): 6.5 min on 16 vCPUs (AMD EPYC).", "pydefect, finite-size charge corrections, 12 runs: 2 to 3 s each on 4 vCPUs (AMD EPYC), summing to 30 s.", "Its runs, timed or not, include those on the perfect crystal, and the semilocal search for the defect's structures."]}}